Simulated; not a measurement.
{"formula": "Li2PbCeCl8", "space_group": "P-1", "property": "spin–orbit splittings at the band edges", "method": {"name": "r²SCAN with spin–orbit coupling", "program": "dft", "known_error": "In our tests on 11 semiconductors with no atom heavier than tellurium, r²SCAN's split-off energies were typically 5% under the measured ones (in Carrier and Wei, arXiv:cond-mat/0403409), while its gaps are usually too narrow, and its spin splittings have had only one test against measurement (Sakano et al., arXiv:1205.3005)."}, "notes": ["The bands, and so the gap, were made self-consistent with spin–orbit coupling, with no atom moved.", "The crystal has an inversion, which with time reversal keeps every level twofold, so no band's spins are split.", "Coordinates of k are in the reciprocal axes of the conventional cell."], "caution": "The crystal's structure or ground state is in some doubt; see the notes after the results.", "values": {"r²SCAN_gap_without_the_coupling_eV": 1.03, "r²SCAN_gap_with_the_coupling_eV": 0.94, "valence_top_at": "near k = (−0.08, 0.15, 0.52)", "conduction_bottom_at": "zone-boundary point k = (0.5, 0, 0)", "valence_spin_splitting_meV": 0, "valence_spin_splitting_coefficient_α_eV_Å": 0, "conduction_spin_splitting_meV": 0, "conduction_spin_splitting_coefficient_α_eV_Å": 0}, "structure": {"cell": {"a": 6.277, "b": 6.515, "c": 8.507, "alpha": 71.68, "beta": 90.36, "gamma": 79.2}, "sites": [["Li", "2i", 0.4573, 0.3568, 0.1738], ["Pb", "1a", 0, 0, 0], ["Ce", "1b", 0, 0, 0.5], ["Cl", "2i", 0.1183, 0.234, 0.6727], ["Cl", "2i", 0.0985, 0.2642, 0.2059], ["Cl", "2i", 0.3841, 0.7513, 0.5512], ["Cl", "2i", 0.4225, 0.7361, 0.0587]], "relaxed_in": "r²SCAN+rVV10", "starting_structure": "a calculated one from the Alexandria database"}, "ground_state": {"method": "r²SCAN+rVV10", "program": "dft", "energy_above_hull_meV_per_atom": 61, "magnetic_order": "none"}, "notes_on_the_results": {"notes": ["Without the coupling, neither edge is a threefold level that lies clear of the other bands, so no split-off energy is given.", "The remaining notes are on the crystal's structure and ground state.", "Spin–orbit coupling narrows the gap in r²SCAN+rVV10 little, if at all. In our tests on such compounds of Pb, Bi or Po, that gap was typically 20 to 30% narrower than HSE06's, which may itself be too wide."]}, "run_times": {"this_property": ["r²SCAN single point (12 atoms, 40 k-points): 14 s on 4 vCPUs (Intel Xeon).", "r²SCAN single point (12 atoms, 120 k-points): 15 s on 16 vCPUs (Intel Xeon).", "r²SCAN single point with band energies, 2 runs (12 atoms, 40 k-points): 13 s (bands at 54 k-points) and 17 s (bands at 145 k-points) on 16 vCPUs (Intel Xeon).", "r²SCAN single point with band energies (12 atoms, 40 k-points, bands at 30 k-points): 31 s on 4 vCPUs (Intel Xeon).", "r²SCAN+SOC single point with band energies (12 atoms, 40 k-points, with a search for the band edges over many further k-points): 20 s on 16 vCPUs (Intel Xeon).", "Together these used 20 vCPU-minutes."]}}